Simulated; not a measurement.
{"formula": "Cs2CrO4", "space_group": "Pnma", "property": "large polarons", "method": {"name": "r²SCAN, by Fröhlich's model and Feynman's solution of it, from the band masses, the Born charges and the vibrations at Γ", "program": "dft", "known_error": "In our tests on six simple semiconductors and halides, the electrons' coupling lay within 20% of the value that follows from measurements in five (listed by Devreese, arXiv:cond-mat/0004497) and was half of it in CuCl (whose measured phonon we took from memory), and holes, edges of d or f bands and compounds of Pb, Bi or Po weren't tested."}, "notes": ["Masses are in electron masses, at the polar phonons' energy from each band edge, and α is the Fröhlich coupling. The model leaves out short-range forces, which can trap a carrier whatever its α.", "Here k is in the reciprocal vectors of the cell that is given.", "The remaining notes are on the crystal's structure and ground state.", "In a chromate or an alkali metal's vanadate, the gap in r²SCAN can be too wide, as four were by 15 to 23% in our tests."], "structure": {"cell": {"a": 8.452, "b": 6.295, "c": 11.216}, "sites": [["Cs", "4c", 0.0153, 0.25, 0.1949], ["Cs", "4c", 0.3315, 0.25, 0.9101], ["Cr", "4c", 0.2647, 0.25, 0.5799], ["O", "4c", 0.208, 0.25, 0.4393], ["O", "4c", 0.4583, 0.25, 0.5876], ["O", "8d", 0.1948, 0.0361, 0.6455]], "relaxed_in": "r²SCAN", "starting_structure": "a measured one from the Crystallography Open Database"}, "values": {"electron_frohlich_coupling": null, "electron_polaron_binding_meV": null, "electron_polaron_mass_m_e": null, "hole_frohlich_coupling": 16.6, "hole_polaron_binding_meV": null, "hole_polaron_mass_m_e": null, "mean_longitudinal_polar_phonon_meV": 24}, "ground_state": {"method": "r²SCAN", "program": "dft", "energy_above_hull_meV_per_atom": 0, "magnetic_order": "none"}, "notes_on_the_results": {"notes": ["ε∞ is 2.81 and ε₀ is 7.02, and 1/ε∞ − 1/ε₀, as a mean over directions, is 0.213. The longitudinal polar modes that screen most lie between 15 and 119 meV. One mean stands for them only roughly.", "Electrons, at Γ: the conductivity mass is 3.9, and α uses ⟨√m⟩² = 6.2, over 2 bands. Summed over the polar modes, α is 13.48, and with a mean phonon of 24 meV the length √(ħ/2mω) is 5.0 Å. The polaron is bound by 536 meV, and its mass is 1900. The bands' mixing, which is left out, would make the polaron heavier. By direction and band, the masses run from about 3.4 to 68 or more, so one mass stands for them only roughly. The polaron's binding and mass are unsure, since so strongly coupled a carrier may well trap itself and hop, which a large polaron's model doesn't describe. None of these numbers for the electrons counts as a value, since their band is so far from a parabola that the fitted conductivity mass may be far too light, and since in r²SCAN another valley at the zone-boundary point k = (0, 0.5, 0.5), or a flat stretch of the band, lies within 0.05 eV of their edge, and the model leaves that out.", "Holes, at a point near k = (0, 0.3, 0): the conductivity mass is 6.5, and α uses ⟨√m⟩² = 9.4, over 2 bands. Summed over the polar modes, α is 16.64, and with a mean phonon of 24 meV the length √(ħ/2mω) is 4.1 Å. The polaron is bound by 780 meV, and its mass is 32000. With the band's anisotropy, the coupling is taken to add to the polaron's mass as α = 22.89 would in a round band. The bands' mixing, which is left out, would make the polaron heavier. By direction and band, the masses run from about 3.3 to 230 or more, so one mass stands for them only roughly. The polaron's binding and mass count as no value, since so strongly coupled a carrier may well trap itself and hop, which a large polaron's model doesn't describe. At Γ the valence bands are within 0.03 eV of this edge, which a parabola with that conductivity mass wouldn't be, so the holes' values are rough."]}, "run_times": {"this_property": ["r²SCAN DFPT Γ-point phonons, permittivity and Born charges with their ground state (28 atoms, 16 k-points, further k-points of its own for the field's response): 1.7 min on 16 vCPUs (Intel Xeon).", "r²SCAN single point with band energies, 4 runs (28 atoms, 16 k-points): from 10 s (bands at 14 k-points) to 52 s (bands at 98 k-points) on 16 vCPUs (Intel Xeon), summing to 2.0 min.", "Together these used 60 vCPU-minutes."]}}